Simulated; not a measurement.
{"formula": "Ba2AgTeO6", "space_group": "I4/m", "property": "phonon spectrum", "method": {"name": "harmonic phonons by finite displacements in r²SCAN", "program": "The DFT code for the forces and phonopy 4.13 for the interpolation, with our own scripts for the force constants and sums", "known_error": "In our tests of r²SCAN on magnetic insulators, mostly with a U, the highest optical frequency at Γ, without any longitudinal shift, was typically 1% from the measured one and at worst 35% (17 crystals), and the entropy, which lacks the spins' part, up to 22% too low (4)."}, "notes": ["The force constants are from frozen waves at 8 distinct wavevectors, on a superlattice that is at least 11 Å across.", "Its magnetic state has less symmetry than its space group, as has any distortion that comes with it, which can split modes, and where it makes two kinds of one named point, the softer is listed.", "The LO–TO splitting is from Born charges and ε∞ found by perturbation theory with PBEsol+U, on the crystal as relaxed in PBEsol+U, with a U of 5 eV on Ag, so the longitudinal modes and the highest frequency are less sure than the rest.", "The sums over the modes are given whether or not the crystal survives to each temperature, and leave out anharmonicity, thermal expansion and the spins' part.", "An instability between the calculated wavevectors could be missed, as could a weak one to a uniform strain.", "The Debye temperature is that of a Debye spectrum with the same mean frequency, and can lie far from the usual one, which rests on the sound waves.", "The dispersion's lines are in the reciprocal axes of the conventional cell, and run from Γ up to the wave that doubles the primitive cell. A point with * is interpolated, which is least sure for the lowest branches, and can make a real mode imaginary. At ζ = 0 the longitudinal modes have their shift for that direction. The moments make some equivalent directions unlike. Each line is only one of those, and its indices don't say which.", "Wavevectors q are in the reciprocal axes of the conventional cell.", "The values leave out spin–orbit coupling.", "The remaining notes are on the crystal's structure and ground state.", "r²SCAN can choose the wrong magnetic order, or give one to a crystal that really has none."], "caution": "The crystal's structure or ground state is in some doubt; see the notes after the results.", "structure": {"cell": {"a": 5.741, "c": 8.952}, "sites": [["Ag", "2a", 0, 0, 0], ["Ba", "4d", 0, 0.5, 0.25], ["Te", "2b", 0, 0, 0.5], ["O", "4e", 0, 0, 0.2858], ["O", "8h", 0.2197, 0.3081, 0]], "relaxed_in": "r²SCAN", "starting_structure": "a calculated one, made by putting other elements into a structure from the Materials Project or the Crystallography Open Database and relaxing it with the learned potential PET-OMat"}, "values": {"has_imaginary_modes": false, "highest_frequency_cm-1": 670, "optical_frequencies_at_gamma_cm-1": [99, 100, 105, 116, 116, 116, 117, 117, 138, 171, 192, 195, 249, 261, 270, 321, 327, 331, 357, 367, 368, 506, 555, 586, 589, 621, 667], "frequencies_at_zone_boundary_cm-1": {"q = (1/2, 0, 1/2)": [57, 62, 80, 84, 95, 96, 124, 125, 136, 144, 147, 157, 168, 170, 219, 243, 260, 284, 330, 338, 345, 364, 398, 404, 555, 562, 572, 587, 638, 669], "q = (1/2, 1/2, 0)": [68, 72, 84, 86, 89, 109, 112, 120, 127, 139, 148, 158, 184, 194, 203, 251, 280, 298, 329, 330, 347, 364, 408, 413, 542, 582, 589, 604, 620, 656], "q = (0, 0, 1)": [71, 72, 76, 78, 78, 102, 103, 104, 107, 151, 151, 161, 188, 199, 201, 255, 268, 278, 337, 341, 360, 360, 385, 395, 510, 589, 592, 619, 634, 660]}, "dispersion_cm-1": {"(ζ, 0, 0)": {"ζ = 0": [0, 0, 0, 99, 100, 105, 116, 116, 117, 117, 121, 138, 171, 193, 213, 249, 261, 272, 321, 329, 357, 367, 368, 386, 506, 555, 588, 621, 624, 667], "ζ = 1/2*": [54, 63, 80, 86, 98, 101, 115, 131, 139, 143, 152, 158, 164, 176, 225, 246, 249, 284, 333, 334, 348, 364, 395, 402, 555, 559, 561, 622, 624, 670], "ζ = 1": [71, 72, 76, 78, 78, 102, 103, 104, 107, 151, 151, 161, 188, 199, 201, 255, 268, 278, 337, 341, 360, 360, 385, 395, 510, 589, 592, 619, 634, 660]}, "(ζ, ζ, 0)": {"ζ = 0": [0, 0, 0, 99, 100, 105, 116, 116, 117, 117, 120, 138, 171, 195, 213, 249, 263, 271, 321, 331, 357, 367, 368, 384, 506, 555, 587, 621, 625, 667], "ζ = 1/4*": [40, 65, 91, 94, 100, 102, 110, 112, 128, 134, 138, 154, 176, 187, 213, 249, 269, 275, 329, 331, 356, 367, 390, 394, 528, 562, 580, 611, 621, 667], "ζ = 1/2": [69, 72, 84, 84, 89, 109, 112, 121, 128, 139, 148, 158, 185, 193, 204, 251, 283, 294, 328, 330, 352, 363, 402, 414, 539, 580, 590, 606, 620, 656]}, "(0, 0, ζ)": {"ζ = 0": [0, 0, 0, 99, 100, 105, 116, 116, 117, 117, 117, 171, 192, 195, 197, 249, 261, 270, 327, 331, 357, 367, 367, 368, 506, 555, 586, 589, 660, 667], "ζ = 1/2*": [37, 38, 74, 92, 96, 98, 106, 107, 112, 133, 134, 161, 194, 195, 197, 251, 264, 274, 334, 336, 364, 365, 372, 381, 508, 582, 588, 590, 649, 667], "ζ = 1": [71, 72, 76, 78, 78, 102, 103, 104, 107, 151, 151, 161, 188, 199, 201, 255, 268, 278, 337, 341, 360, 360, 385, 395, 510, 589, 592, 619, 634, 660]}}, "density_of_states": {"bin_width_cm-1": 40, "percent_of_modes": [1, 8, 16, 15, 7, 3, 8, 2, 10, 7, 3, 0, 0, 4, 8, 4, 4]}, "mean_frequency_cm-1": 280, "mean_frequency_by_element_cm-1": {"Ag": 145, "Ba": 100, "Te": 243, "O": 369}, "debye_temperature_of_the_mean_frequency_K": 538, "widest_gap_cm-1": 92, "branch_groups": [{"branches": 15, "range_cm-1": [0, 225], "kinetic_energy_percent": {"Ba": 40, "O": 29, "Ag": 19, "Te": 12}}, {"branches": 3, "range_cm-1": [239, 298], "kinetic_energy_percent": {"O": 94}}, {"branches": 6, "range_cm-1": [321, 414], "kinetic_energy_percent": {"O": 84, "Te": 15}}, {"branches": 6, "range_cm-1": [506, 670], "kinetic_energy_percent": {"O": 95}}], "zero_point_energy_meV_per_atom": 52.1, "vibrational_free_energy_meV_per_atom": {"50 K": 52, "100 K": 49, "200 K": 35, "298 K": 12, "600 K": -96, "1000 K": -297}, "vibrational_entropy_J_per_K_mol_atoms": {"50 K": 2.7, "100 K": 8.3, "200 K": 18.4, "298 K": 26.1, "600 K": 41.8, "1000 K": 54.1}, "isochoric_heat_capacity_J_per_K_mol_atoms": {"50 K": 5.4, "100 K": 11.2, "200 K": 17.7, "298 K": 20.7, "600 K": 23.7, "1000 K": 24.5}, "isochoric_specific_heat_at_298_K_J_per_g_K": 0.342, "mean_on_site_force_constant_N_per_m": {"Ag": 161, "Ba": 95, "Te": 621, "O": 158}, "rms_displacement_along_one_axis_at_298_K_Å": {"Ag": 0.079, "Ba": 0.091, "Te": 0.066, "O": 0.108}, "rms_displacement_along_one_axis_at_0_K_Å": {"Ag": 0.036, "Ba": 0.038, "Te": 0.029, "O": 0.063}, "rms_displacement_by_axis_at_298_K_Å": {"Ag": {"c": 0.092, "perpendicular to c": 0.071}, "Ba": {"c": 0.101, "perpendicular to c": 0.086}, "Te": {"c": 0.07, "perpendicular to c": 0.063}, "O": {"c": 0.12, "perpendicular to c": 0.102}}}, "ground_state": {"method": "r²SCAN", "program": "dft", "energy_above_hull_meV_per_atom": 0, "magnetic_order": "antiferromagnetic"}, "notes_on_the_results": {"notes": ["The optical frequencies at Γ are without the shift of the longitudinal modes, which takes none above the highest.", "The zone's boundary is listed only where a wave doubles the cell. The softest mode there has 62% of its kinetic energy on Ba, 25% on O and 13% on Ag. O moves furthest.", "The forces are those of its calculated antiferromagnetic order at 0 K.", "The remaining notes are on the crystal's structure and ground state.", "Without a U, the gap in r²SCAN of a compound with moments on an open d shell can be several times too narrow."]}, "run_times": {"this_property": ["r²SCAN single point, 151 runs (spin-polarised): from 23 s (20 atoms, 192 k-points) to 92 s (40 atoms, 96 k-points) on 16 vCPUs (AMD EPYC), summing to 2.3 h.", "PBEsol+U single point, 4 runs (20 atoms, spin-polarised): from 14 s (24 k-points, light settings) to 24 s (32 k-points) on 4 vCPUs (AMD EPYC), summing to 74 s.", "PBEsol+U single point, 2 runs (20 atoms, spin-polarised): 21 s (144 k-points) and 28 s (192 k-points) on 16 vCPUs (AMD EPYC).", "PBEsol+U search for the lowest filling of the orbitals, 2 runs (20 atoms, 12 k-points, spin-polarised, light settings): 14 to 25 s each on 4 vCPUs (AMD EPYC).", "PBEsol+U relaxation (20 atoms, 75 k-points, spin-polarised, 6 steps): 24 s on 16 vCPUs (AMD EPYC).", "PBEsol+U single point with band energies, 2 runs (20 atoms, 144 k-points, spin-polarised): 26 s (bands at 60 k-points) and 54 s (bands at 275 k-points) on 16 vCPUs (AMD EPYC).", "PBEsol+U DFPT permittivity and Born charges with their ground state (20 atoms, 144 k-points, 600-point k-mesh for the field's response in a reduced basis, spin-polarised): 5.2 min on 32 vCPUs (AMD EPYC).", "phonopy, phonon spectrum and thermal properties from given force constants (10 atoms): 4 s on 4 vCPUs (AMD EPYC).", "phonopy, phonon density of states from given force constants (10 atoms): 3 s on 4 vCPUs (AMD EPYC).", "phonopy, phonon dispersion from given force constants (10 atoms): 1 s on 4 vCPUs (AMD EPYC).", "Together these used 41 vCPU-hours."]}}